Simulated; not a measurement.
{"formula": "BiI", "space_group": "C2/m", "property": "Bader charges", "method": {"name": "r²SCAN+rVV10, with Bader's analysis of the density", "program": "our DFT code", "known_error": "In our tests on over 100 crystals, our DFT code's and VASP's mean charges of an element differed by 0.01 e in the median, and by about 0.3 e at most, in perchlorates, where our DFT code's match a calculation with all the electrons."}, "notes": ["Sites are numbered by element in the order of the structure's list, and are given only where an element's atoms differ by 0.05 e or more.", "A Bader charge is not an oxidation state: in a salt it's usually smaller, and in an alloy it also counts how the atoms share the space.", "Our own script averages the atoms' charges, and gives any maximum of the density on a bond between two like atoms of a non-metal or metalloid to those atoms.", "The values leave out spin–orbit coupling.", "The remaining notes are on the crystal's structure and ground state.", "Without spin–orbit coupling, the gap in r²SCAN+rVV10 of a compound of Pb, Bi or Po can be far wider than the real one, as it is in PbTe and Bi₂Te₃.", "With spin–orbit coupling a gap in r²SCAN+rVV10 is usually too narrow, so it needn't be nearer the real one than the gap without."], "values": {"mean_charges_e": {"Bi": 0.44, "I": -0.44}, "charges_of_unlike_sites_e": {"Bi1": 0.75, "Bi2": 0.14, "Bi3": 0.77, "Bi4": 0.11}, "mean_basin_volumes_Å3": {"Bi": 33.8, "I": 46.7}}, "structure": {"cell": {"a": 14.649, "b": 4.369, "c": 20.163, "beta": 93.28}, "sites": [["Bi", "4i", -0.0003, 0, 0.1047], ["Bi", "4i", 0.0516, 0, 0.2538], ["Bi", "4i", 0.2595, 0, 0.6054], ["Bi", "4i", 0.3067, 0, 0.7551], ["I", "4i", 0.1047, 0, 0.4392], ["I", "4i", 0.3627, 0, 0.147], ["I", "4i", 0.3645, 0, 0.9405], ["I", "4i", 0.3835, 0, 0.3663]], "relaxed_in": "r²SCAN+rVV10", "starting_structure": "a measured one from the Crystallography Open Database"}, "ground_state": {"method": "r²SCAN+rVV10", "program": "our DFT code", "energy_above_hull_meV_per_atom": 13, "magnetic_order": "none"}, "run_times": {"this_property": ["Our DFT code, r²SCAN+rVV10 single point with Bader charges (16 atoms, 80 k-points): 28 s on 16 vCPUs (AMD EPYC)."]}}